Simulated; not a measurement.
{"formula": "RbAu(IO3)4", "space_group": "C2", "property": "phonon spectrum", "method": {"name": "harmonic phonons by finite displacements in r²SCAN", "program": "The DFT code for the forces and phonopy 4.13 for the dynamical matrices, with our own scripts for the force constants, their interpolation and the sums", "known_error": "In our tests of r²SCAN on insulators without moments, the highest optical frequency at Γ, without any longitudinal shift, was typically 1.3% from the measured one (91 crystals) and the entropy at 298 K 1.2% (62), with nine in ten within about 6 and 4%, but one soft polar mode was 30% too low. Those tests had phonopy's usual interpolation, and not this one, which hasn't been tested against measurement. It's least sure for the softest sound waves, which it can make too stiff or too soft, and so for the displacements, above all in layers, chains or molecules."}, "notes": ["The force constants are from frozen waves at 6 distinct wavevectors, on a superlattice that is at least 11 Å across. One further wave was calculated apart, and the interpolation doesn't use it.", "The LO–TO splitting is from Born charges and ε∞ found by perturbation theory with r²SCAN.", "The optical frequencies at Γ are without the shift of the longitudinal modes.", "The sums over the modes are given whether or not the crystal survives to each temperature, and leave out anharmonicity and thermal expansion.", "An instability between the calculated wavevectors could be missed, as could a weak one to a uniform strain.", "The Debye temperature is that of a Debye spectrum with the same mean frequency, and can lie far from the usual one, which rests on the sound waves.", "Wavevectors q are in the reciprocal axes of the conventional cell.", "The values leave out spin–orbit coupling.", "The remaining notes are on the crystal's structure and ground state.", "In our tests on compounds of Rh, Ir, Pd, Pt or Au with oxygen or a halogen, the gap in r²SCAN was typically 30 to 50% narrower than HSE06's, which may itself be too wide."], "structure": {"cell": {"a": 13.637, "b": 5.549, "c": 8.395, "beta": 108.8}, "sites": [["Rb", "2a", 0, 0.0008, 0], ["Au", "2b", 0, 0.1697, 0.5], ["I", "4c", 0.1544, 0.4753, 0.3453], ["I", "4c", 0.1782, 0.4261, 0.833], ["O", "4c", 0.0297, 0.5481, 0.1996], ["O", "4c", 0.1007, 0.1513, 0.7307], ["O", "4c", 0.1185, 0.1665, 0.409], ["O", "4c", 0.15, 0.6371, 0.5292], ["O", "4c", 0.199, 0.3009, 0.04], ["O", "4c", 0.2025, 0.8355, 0.1973]], "relaxed_in": "r²SCAN", "starting_structure": "a measured one from the Crystallography Open Database"}, "values": {"has_imaginary_modes": false, "highest_frequency_cm-1": 830, "optical_frequencies_at_gamma_cm-1": [60, 60, 65, 74, 80, 83, 88, 91, 100, 103, 112, 114, 120, 126, 127, 147, 162, 169, 171, 190, 208, 211, 218, 230, 267, 278, 304, 314, 321, 327, 335, 337, 347, 359, 363, 504, 504, 516, 526, 595, 641, 652, 721, 743, 747, 769, 776, 788, 811, 817, 822], "highest_longitudinal_frequency_at_gamma_cm-1": 830, "frequencies_at_zone_boundary_cm-1": {"q = (1/2, 1/2, 1/2)": [30, 42, 47, 57, 58, 64, 71, 78, 79, 86, 90, 97, 101, 104, 109, 124, 133, 143, 154, 159, 162, 172, 181, 201, 209, 228, 252, 257, 291, 302, 313, 325, 328, 338, 341, 351, 354, 361, 507, 511, 521, 528, 605, 649, 664, 716, 758, 761, 772, 774, 786, 807, 811, 824], "q = (1, 0, 0)": [33, 44, 45, 53, 64, 68, 70, 75, 86, 86, 90, 93, 98, 107, 109, 125, 125, 128, 150, 158, 168, 181, 186, 198, 208, 227, 250, 261, 292, 293, 317, 321, 331, 337, 349, 355, 356, 358, 504, 509, 518, 526, 600, 656, 680, 716, 744, 749, 769, 798, 802, 811, 819, 822], "q = (0, 0, 1/2)": [34, 36, 40, 44, 56, 65, 72, 73, 81, 82, 91, 96, 105, 107, 119, 124, 138, 139, 155, 156, 164, 172, 180, 196, 213, 229, 240, 260, 274, 313, 321, 324, 329, 330, 350, 351, 359, 359, 504, 508, 517, 526, 596, 652, 673, 720, 752, 764, 772, 782, 803, 813, 827, 829], "q = (1/2, 1/2, 0)": [36, 39, 47, 50, 59, 63, 69, 75, 80, 90, 96, 98, 106, 108, 114, 119, 120, 126, 154, 160, 165, 184, 186, 204, 204, 225, 250, 261, 292, 296, 313, 324, 329, 336, 345, 353, 356, 365, 507, 510, 521, 529, 605, 649, 664, 718, 749, 751, 773, 779, 789, 808, 812, 822], "q = (1, 0, 1/2)": [40, 44, 49, 56, 58, 63, 67, 77, 81, 85, 92, 95, 102, 105, 107, 118, 126, 134, 158, 160, 167, 169, 187, 204, 207, 222, 230, 270, 295, 307, 312, 322, 332, 337, 339, 352, 359, 361, 503, 506, 518, 527, 598, 641, 662, 723, 751, 762, 777, 788, 799, 810, 812, 828]}, "dispersion_cm-1": {"(ζ, 0, 0)": {"ζ = 0": [0, 0, 0, 60, 60, 66, 75, 80, 83, 88, 91, 103, 106, 114, 115, 122, 126, 127, 147, 162, 169, 174, 190, 208, 211, 218, 230, 273, 278, 304, 314, 327, 327, 337, 346, 348, 359, 364, 504, 507, 519, 526, 610, 652, 673, 721, 743, 747, 769, 788, 809, 814, 822, 822], "ζ = 1/2*": [21, 27, 37, 55, 61, 66, 73, 78, 79, 86, 93, 100, 105, 111, 115, 118, 126, 127, 148, 161, 170, 177, 187, 204, 207, 225, 237, 270, 282, 301, 314, 322, 333, 334, 348, 351, 358, 361, 504, 508, 518, 526, 605, 653, 675, 719, 744, 748, 769, 791, 809, 810, 820, 823], "ζ = 1": [33, 44, 45, 53, 64, 68, 70, 75, 86, 86, 90, 93, 98, 107, 109, 125, 125, 128, 150, 158, 168, 181, 186, 198, 208, 227, 250, 261, 292, 293, 317, 321, 331, 337, 349, 355, 356, 358, 504, 509, 518, 526, 600, 656, 680, 716, 744, 749, 769, 798, 802, 811, 819, 822]}, "(0, ζ, 0)": {"ζ = 0": [0, 0, 0, 60, 61, 65, 74, 83, 84, 89, 91, 100, 105, 112, 116, 120, 127, 129, 147, 162, 170, 171, 190, 208, 211, 218, 236, 267, 285, 304, 321, 327, 335, 336, 345, 347, 361, 363, 504, 509, 516, 530, 595, 641, 662, 724, 744, 747, 769, 776, 796, 811, 817, 826], "ζ = 1/2*": [36, 40, 43, 48, 58, 67, 68, 73, 85, 92, 96, 96, 102, 110, 113, 118, 123, 127, 155, 160, 165, 182, 186, 204, 204, 226, 250, 260, 286, 299, 317, 320, 334, 335, 348, 351, 358, 361, 508, 510, 520, 529, 604, 652, 660, 718, 749, 751, 770, 779, 796, 797, 819, 820], "ζ = 1": [33, 44, 45, 53, 64, 68, 70, 75, 86, 86, 90, 93, 98, 107, 109, 125, 125, 128, 150, 158, 168, 181, 186, 198, 208, 227, 250, 261, 292, 293, 317, 321, 331, 337, 349, 355, 356, 358, 504, 509, 518, 526, 600, 656, 680, 716, 744, 749, 769, 798, 802, 811, 819, 822]}, "(0, 0, ζ)": {"ζ = 0": [0, 0, 0, 60, 64, 66, 80, 80, 83, 88, 96, 100, 103, 112, 114, 121, 126, 128, 148, 162, 169, 172, 190, 208, 211, 218, 230, 267, 278, 314, 317, 322, 327, 337, 340, 356, 359, 363, 504, 507, 516, 526, 596, 652, 672, 721, 743, 769, 772, 788, 803, 815, 822, 830], "ζ = 1/4*": [18, 20, 32, 54, 57, 66, 74, 82, 82, 85, 94, 97, 103, 106, 119, 125, 131, 134, 149, 159, 168, 170, 185, 201, 212, 227, 233, 264, 276, 313, 319, 323, 328, 333, 344, 354, 359, 361, 504, 507, 517, 526, 596, 652, 673, 720, 747, 768, 772, 785, 803, 814, 825, 829], "ζ = 1/2": [34, 36, 40, 44, 56, 65, 72, 73, 81, 82, 91, 96, 105, 107, 119, 124, 138, 139, 155, 156, 164, 172, 180, 196, 213, 229, 240, 260, 274, 313, 321, 324, 329, 330, 350, 351, 359, 359, 504, 508, 517, 526, 596, 652, 673, 720, 752, 764, 772, 782, 803, 813, 827, 829]}}, "density_of_states": {"bin_width_cm-1": 50, "percent_of_modes": [6, 17, 11, 9, 7, 5, 11, 6, 0, 0, 7, 0, 3, 3, 3, 8, 6]}, "mean_frequency_cm-1": 329, "mean_frequency_by_element_cm-1": {"Rb": 80, "Au": 150, "I": 187, "O": 413}, "debye_temperature_of_the_mean_frequency_K": 632, "widest_gap_cm-1": 138, "branch_groups": [{"branches": 38, "range_cm-1": [0, 365], "kinetic_energy_percent": {"O": 57, "I": 28}}, {"branches": 4, "range_cm-1": [503, 530], "kinetic_energy_percent": {"O": 89}}, {"branches": 1, "range_cm-1": [595, 626], "kinetic_energy_percent": {"O": 92}}, {"branches": 2, "range_cm-1": [639, 683], "kinetic_energy_percent": {"O": 93}}, {"branches": 1, "range_cm-1": [714, 724], "kinetic_energy_percent": {"O": 95}}, {"branches": 8, "range_cm-1": [743, 830], "kinetic_energy_percent": {"O": 89, "I": 11}}], "zero_point_energy_meV_per_atom": 61.3, "vibrational_free_energy_meV_per_atom": {"50 K": 61, "100 K": 57, "200 K": 42, "298 K": 19, "600 K": -88, "1000 K": -285}, "vibrational_entropy_J_per_K_mol_atoms": {"50 K": 3.7, "100 K": 9.5, "200 K": 18.8, "298 K": 26.0, "600 K": 41.0, "1000 K": 53.2}, "isochoric_heat_capacity_J_per_K_mol_atoms": {"50 K": 5.9, "100 K": 10.8, "200 K": 16.3, "298 K": 19.4, "600 K": 23.1, "1000 K": 24.2}, "isochoric_specific_heat_at_298_K_J_per_g_K": 0.356, "mean_on_site_force_constant_N_per_m": {"Rb": 36, "Au": 484, "I": 575, "O": 219}, "rms_displacement_along_one_axis_at_298_K_Å": {"Rb": 0.143, "Au": 0.102, "I": 0.109, "O": 0.14}, "rms_displacement_along_one_axis_at_0_K_Å": {"Rb": 0.053, "Au": 0.033, "I": 0.038, "O": 0.067}, "rms_displacement_by_axis_at_298_K_Å": {"Rb": {"a": 0.125, "b": 0.15, "c": 0.157}, "Au": {"a": 0.096, "b": 0.105, "c": 0.106}, "I": {"a": 0.103, "b": 0.12, "c": 0.106}, "O": {"a": 0.137, "b": 0.144, "c": 0.141}}}, "ground_state": {"method": "r²SCAN", "program": "dft", "energy_above_hull_meV_per_atom": 0, "magnetic_order": "none"}, "notes_on_the_results": {"notes": ["For the interpolation, each force constant, apart from the dipoles' part, which is summed by Ewald's method, is shared among its pair's periodic images, with weights that fall as the seventh power of their distance, and the shares are then adjusted to meet Born and Huang's conditions of rotational invariance and zero stress. That leaves the modes at the superlattice's own wavevectors as they were calculated.", "Calculated apart, the lowest mode is 10 cm⁻¹ at q = (1/4, 0, 0), where the interpolation gives 11.", "The zone's boundary is listed only where a wave doubles the cell. The softest mode there has 43% of its kinetic energy on I, 27% on Au, 18% on O and 11% on Rb. O moves furthest.", "The dispersion's lines are in the reciprocal axes of the conventional cell, and run from Γ up to the wave that doubles the primitive cell. A point with * is interpolated, which is least sure for the lowest branches, and can make a real mode imaginary, or an imaginary one real. At ζ = 0 the longitudinal modes have their shift for that direction."]}, "run_times": {"this_property": ["r²SCAN single point, 275 runs: from 9 s (18 atoms, 64 k-points) to 4.7 min (144 atoms, 18 k-points) on 16 vCPUs, summing to 3.2 h.", "r²SCAN DFPT permittivity and Born charges with their ground state (18 atoms, 50 k-points, further k-points of its own for the field's response): 20 s on 16 vCPUs (AMD EPYC).", "phonopy, phonon spectrum and thermal properties from given force constants (18 atoms): 7 s on 4 vCPUs (AMD EPYC).", "phonopy, phonon spectrum and thermal properties from given force constants (18 atoms): 64 s on 1 vCPU (Intel Xeon).", "phonopy, phonon density of states from given force constants (18 atoms): 23 s on 1 vCPU (Intel Xeon).", "phonopy, phonon dispersion from given force constants (18 atoms): 1 s on 1 vCPU (Intel Xeon).", "Together these used 51 vCPU-hours."]}}